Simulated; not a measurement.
{"formula": "Ba2ZnO2F2", "space_group": "I4/mmm", "property": "surface energy and band edges", "of": {"face": "(1 1 0)", "termination": "half a plane of O, with Ba2ZnF2 at 1.43 Å beneath it as cut"}, "method": {"name": "r²SCAN on a slab, with HSE06 for the band edges that are marked so", "program": "dft", "known_error": "In our tests on ten faces, ionisation energies were on average 0.4 eV off in HSE06 and 0.8 in r²SCAN, and up to 1.1 and 1.7 too low (MgO), and seven faces' affinities 0.3 and 0.4 eV off on average, and up to 0.9 and 1.2; the surface energy is untested."}, "notes": ["The cut leaves half of one plane on each side, and a face that ends in a whole plane can have very different values.", "The cut breaks 10.0 Ba–F (2.95 Å), 10.0 Ba–O (2.70 Å) and 5.0 Zn–O (2.02 Å) bonds per nm², for the two new faces together.", "The slab is bare and stoichiometric. A learned potential (PET-OMat) chose its cut and starting positions, from which r²SCAN relaxed it, with its middle held. A reconstruction may have been missed.", "The remaining notes are on the crystal's structure and ground state.", "The gap of an oxide of Zn, Cd, In or tetravalent Sn in r²SCAN is often half the real one."], "caution": "Some of these results are doubtful; see the notes after them.", "values": {"surface_energy_J_per_m2": 0.67, "ionisation_energy_eV": 3.85, "electron_affinity_eV": 1.92, "ionisation_energy_hse06_eV": 4.61, "electron_affinity_hse06_eV": 1.63, "gap_at_face_eV": 1.92, "tensile_surface_stress_averaged_over_directions_N_per_m": -0.2, "outer_atoms_move_out_from_slab_middle_A": {"O": -0.17}}, "structure": {"cell": {"a": 4.046, "c": 14.025}, "sites": [["Ba", "4e", 0, 0, 0.3725], ["Zn", "2a", 0, 0, 0], ["O", "4c", 0, 0.5, 0], ["F", "4e", 0, 0, 0.1774]], "relaxed_in": "r²SCAN", "starting_structure": "a calculated one from the Alexandria database", "slab": {"atoms": 42, "thickness_A": 17.2, "surface_cell": {"a": 5.72, "b": 7.57, "gamma": 112.2}}}, "ground_state": {"method": "r²SCAN", "program": "dft", "energy_above_hull_meV_per_atom": 66, "magnetic_order": "none"}, "notes_on_the_results": {"notes": ["The surface energy isn't converged with thickness: a thinner slab gives 0.61 J/m².", "The surface stress isn't converged with thickness: a thinner slab gives -0.5 N/m."]}, "run_times": {"this_property": ["The learned potential PET-OMat, first guess at the structure, which DFT may not use (7 atoms): 8 s on 4 vCPUs (AMD EPYC).", "The learned potential PET-OMat, screening and relaxations of candidate slabs, 3 runs (at most 128 atoms): from 39 s (1 face) to 3.6 min (12 faces) on 16 vCPUs, summing to 5.7 min.", "r²SCAN relaxation in a fixed cell, 2 runs (16 k-points, cell with vacuum, 4 steps): 18 s (14 atoms) and 24 s (21 atoms) on 4 vCPUs (Intel Xeon).", "r²SCAN relaxation in a fixed cell, 4 runs (cell with vacuum): from 22 s (28 atoms, 9 k-points, 7 steps) to 86 s (112 atoms, 4 k-points, 6 steps) on 16 vCPUs, summing to 3.0 min.", "r²SCAN single point, 8 runs: from 5 s (14 atoms, 9 k-points, cell with vacuum) to 1.8 min (28 atoms, 16 k-points, cell with vacuum) on 4 vCPUs (Intel Xeon), summing to 4.2 min.", "r²SCAN single point, 4 runs (cell with vacuum): from 21 s (70 atoms, 2 k-points) to 48 s (70 atoms, 6 k-points) on 16 vCPUs, summing to 2.2 min.", "r²SCAN single point with band energies, 3 runs (cell with vacuum): from 13 s (21 atoms, 25 k-points, bands at 23 k-points) to 99 s (112 atoms, 6 k-points, bands at 17 k-points) on 16 vCPUs, summing to 3.0 min.", "r²SCAN single point with band energies, 2 runs (7 atoms, bands at 1 k-point): 7 s (72 k-points) and 8 s (75 k-points) on 4 vCPUs (Intel Xeon).", "HSE06 single point with band energies (7 atoms, 72 k-points, bands at 1 k-point): 11 s on 16 vCPUs (AMD EPYC).", "HSE06 single point, 3 runs (cell with vacuum): from 5 s (14 atoms, 9 k-points) to 52 s (70 atoms, 2 k-points) on 16 vCPUs, summing to 1.7 min.", "Together these used 4.6 vCPU-hours.", "These runs were for 3 cuts of its faces together."]}}